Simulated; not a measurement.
{"material": "amorphous SiO₂ on InGaAs₂", "family": "amorphous insulators on silicon, germanium and other cubic channels", "design": {"channel": "InGaAs2", "host": "Si", "guest": null, "share": 0.4, "nitrogen": 0}, "what": "one periodic stack of amorphous SiO₂ and InGaAs₂(001), with two interfaces", "formula": "Ga24In24As40O118Si53", "method": "A stack is periodic, with two abrupt interfaces on InGaAs₂(001), and has no native oxide, interlayer, hydrogen or fixed charge. Both of the channel's faces end in Ga and In. The insulator has just enough extra anions to take the electrons of the faces' cut bonds. The channel is an unstrained, ordered cell of eight atoms, and not a random alloy. The insulator was melted and quenched between the faces by the learned potential PET-MAD, with every mass set to 25 u, under restraints that keep the channel whole, its back bonds free of anions, the anions apart and the film unpolarised. Then r²SCAN relaxed it for up to about eight steps at one k-point, with the channel's inner planes held, and lined up the two sides by the potentials at their atoms. The insulator's edges are medians over 6 cells of the glass alone, which PET-MAD quenched and r²SCAN relaxed. They are from PBE0 with 1/ε∞ of exact exchange, in one snapshot of PET-MAD's zero-point and 300 K vibrations. The channel's edges are HSE06's at r²SCAN's lattice, with the valence edge raised as spin–orbit coupling raises r²SCAN's. The code is our DFT code, but for the channel's lattice and spin–orbit shift and the glass's ε∞, which are VASP's.", "check_against_measurements": {"summary": "This method failed its check, against internal photoemission from one group on 12 channels and photoemission from seven groups on silicon. Between channels, a change in the insulator's conduction edge over the channel's valence edge was 0.68 eV off (root mean square), where 0.5 was allowed and predicting no change gives 0.70. A change of insulator was 0.69 eV off for electrons, against 0.64, and 0.87 for holes, against 0.92. Without silica, both were about twice as far off as predicting no change. Against internal photoemission, the conduction edges of insulators other than silica lay 0.5 eV too low on silicon, on average, and 0.5 eV too high on germanium. Barriers for holes were 0.7 eV too high on average, and Al₂O₃'s and HfO₂'s on silicon 0.9 to 2.3 eV too high. Nine of the alloy channels weren't compared, SiGe among them. The channel's gap, which the barrier for electrons subtracts, is unchecked, as are the density, the permittivity and the bonds.", "properties": {}}, "caveats": ["The potential feels no long-range field, and it sets where the ions near the interface end up, and so the interface's dipole. Melting eight pairs again in r²SCAN moved their mean barriers by up to 0.7 eV, and the standard errors leave that out.", "A stack has a gap if r²SCAN gives it over 0.3 eV at its one k-point. The others are averaged in, and the mean is unsound if they are the majority.", "By our own rule, a cell is partly crystallised if its cations' strongest Bragg peak is over half a perfect crystal's. Glassy ones have 0.15 to 0.4 of it, and some lie between.", "The hybrid's gaps of these glasses can miss those of real films by about 2 eV either way. Silica's is 9.9 eV against a measured 8.9 (Afanas'ev and Stesmans, 2000)."], "this_stack": {"electron_barrier_ev": 4.926, "hole_barrier_ev": 4.383, "r2scan_gap_at_one_k_point_ev": 0.248}, "mean_of_all_stacks": {"electron_barrier_ev": 4.735, "hole_barrier_ev": 4.574, "percent_with_a_gap": 90.0}, "partly_crystallised": false, "strongest_bragg_peak_of_the_cations": 0.238, "mean_atom_of_the_channel_faces": {"bonds_to_insulator_anions": 2.0, "bonds_to_insulator_cations": 0.125, "bonds_along_the_face": 0.0, "share_with_under_four_bonds": 0.188}, "largest_force_left_ev_angstrom": 0.1, "quench_ps": 13.8, "structure_from_learned_potential": {"lattice_angstrom": [[11.782, 0.0, 0.0], [0.0, 11.782, 0.0], [0.0, 0.0, 34.233]], "sites_fractional": [["Ga", 0.0003, 0.0149, 0.4205], ["In", 0.2437, 0.2348, 0.4345], ["Ga", 0.0188, 0.5041, 0.4262], ["In", 0.2304, 0.735, 0.4237], ["Ga", 0.4655, 0.916, 0.4587], ["In", 0.7097, 0.2214, 0.4348], ["Ga", 0.5092, 0.515, 0.4279], ["In", 0.7211, 0.7119, 0.4341], ["As", 0.122, 0.3679, 0.3872], ["As", 0.3913, 0.1217, 0.3912], ["As", 0.1103, 0.8765, 0.3828], ["As", 0.3835, 0.6264, 0.3843], ["As", 0.6104, 0.3695, 0.3882], ["As", 0.8672, 0.1341, 0.387], ["As", 0.5963, 0.8666, 0.3975], ["As", 0.8859, 0.6291, 0.3895], ["Ga", 0.9984, 0.2534, 0.3441], ["In", 0.258, 0.0096, 0.345], ["Ga", 0.9947, 0.7487, 0.3429], ["In", 0.2488, 0.4964, 0.3436], ["Ga", 0.4897, 0.2447, 0.3452], ["In", 0.7348, 0.9918, 0.3475], ["Ga", 0.498, 0.7544, 0.3449], ["In", 0.7517, 0.4973, 0.3462], ["As", 0.1151, 0.125, 0.3011], ["As", 0.385, 0.375, 0.3011], ["As", 0.1151, 0.625, 0.3011], ["As", 0.385, 0.875, 0.3011], ["As", 0.6151, 0.125, 0.3011], ["As", 0.885, 0.375, 0.3011], ["As", 0.6151, 0.625, 0.3011], ["As", 0.885, 0.875, 0.3011], ["Ga", 0.0, 0.0, 0.2581], ["In", 0.25, 0.25, 0.2581], ["Ga", 0.0, 0.5, 0.2581], ["In", 0.25, 0.75, 0.2581], ["Ga", 0.5, 0.0, 0.2581], ["In", 0.75, 0.25, 0.2581], ["Ga", 0.5, 0.5, 0.2581], ["In", 0.75, 0.75, 0.2581], ["As", 0.1151, 0.375, 0.2151], ["As", 0.385, 0.125, 0.2151], ["As", 0.1151, 0.875, 0.2151], ["As", 0.385, 0.625, 0.2151], ["As", 0.6151, 0.375, 0.2151], ["As", 0.885, 0.125, 0.2151], ["As", 0.6151, 0.875, 0.2151], ["As", 0.885, 0.625, 0.2151], ["Ga", 0.0, 0.25, 0.1721], ["In", 0.25, 0.0, 0.1721], ["Ga", 0.0, 0.75, 0.1721], ["In", 0.25, 0.5, 0.1721], ["Ga", 0.5, 0.25, 0.1721], ["In", 0.75, 0.0, 0.1721], ["Ga", 0.5, 0.75, 0.1721], ["In", 0.75, 0.5, 0.1721], ["As", 0.1151, 0.125, 0.1291], ["As", 0.385, 0.375, 0.1291], ["As", 0.1151, 0.625, 0.1291], ["As", 0.385, 0.875, 0.1291], ["As", 0.6151, 0.125, 0.1291], ["As", 0.885, 0.375, 0.1291], ["As", 0.6151, 0.625, 0.1291], ["As", 0.885, 0.875, 0.1291], ["Ga", 0.0021, 0.0028, 0.0912], ["In", 0.2482, 0.2518, 0.0868], ["Ga", 0.9945, 0.5029, 0.0873], ["In", 0.262, 0.7393, 0.0856], ["Ga", 0.5027, 0.0035, 0.0874], ["In", 0.7439, 0.2569, 0.0862], ["Ga", 0.5057, 0.4934, 0.0866], ["In", 0.7479, 0.7517, 0.0875], ["As", 0.1299, 0.3994, 0.0449], ["As", 0.3851, 0.1299, 0.0443], ["As", 0.1273, 0.889, 0.0527], ["As", 0.4145, 0.6272, 0.0424], ["As", 0.6204, 0.3832, 0.0395], ["As", 0.8946, 0.1288, 0.0492], ["As", 0.6435, 0.903, 0.0466], ["As", 0.8721, 0.6217, 0.0433], ["Ga", 0.0177, 0.2555, 0.0161], ["In", 0.2972, 0.9537, 0.0101], ["Ga", 0.0196, 0.748, 0.019], ["In", 0.2492, 0.5479, 0.9998], ["Ga", 0.4929, 0.2596, 0.0012], ["In", 0.8059, 0.0044, 0.9959], ["Ga", 0.5245, 0.7831, 0.0075], ["In", 0.7066, 0.5478, 0.9918], ["O", 0.054, 0.84, 0.9144], ["Si", 0.3824, 0.3732, 0.4928], ["O", 0.6436, 0.7297, 0.9696], ["Si", 0.6464, 0.793, 0.5169], ["O", 0.7863, 0.5211, 0.588], ["O", 0.7014, 0.3482, 0.7178], ["Si", 0.9248, 0.338, 0.8005], ["O", 0.9438, 0.8622, 0.9843], ["O", 0.9844, 0.5915, 0.5137], ["O", 0.966, 0.8459, 0.7361], ["Si", 0.7037, 0.4791, 0.5534], ["Si", 0.9256, 0.4645, 0.5085], ["O", 0.8315, 0.5017, 0.9412], ["O", 0.6355, 0.8132, 0.8206], ["O", 0.7308, 0.5057, 0.8735], ["O", 0.5646, 0.9611, 0.7388], ["O", 0.84, 0.7815, 0.6809], ["Si", 0.289, 0.4094, 0.7407], ["O", 0.3982, 0.6583, 0.5643], ["O", 0.4233, 0.1373, 0.782], ["Si", 0.4249, 0.4107, 0.8557], ["Si", 0.6557, 0.7298, 0.7822], ["O", 0.1408, 0.1015, 0.6442], ["Si", 0.6333, 0.5509, 0.8438], ["Si", 0.0314, 0.1319, 0.6704], ["O", 0.6524, 0.112, 0.9032], ["O", 0.4816, 0.4898, 0.6022], ["Si", 0.3917, 0.9462, 0.8858], ["O", 0.1095, 0.2335, 0.5805], ["O", 0.0399, 0.2625, 0.8899], ["Si", 0.1551, 0.8589, 0.6171], ["O", 0.9146, 0.6376, 0.6337], ["O", 0.6609, 0.9495, 0.9569], ["O", 0.31, 0.8613, 0.4625], ["Si", 0.8356, 0.8336, 0.7237], ["Si", 0.2466, 0.5625, 0.8871], ["O", 0.6919, 0.6842, 0.6261], ["O", 0.9138, 0.1031, 0.6483], ["O", 0.8194, 0.1283, 0.9543], ["O", 0.6249, 0.4702, 0.9447], ["Si", 0.0564, 0.9486, 0.7376], ["O", 0.1727, 0.0027, 0.5056], ["Si", 0.6685, 0.0348, 0.7216], ["O", 0.3906, 0.3602, 0.9777], ["O", 0.978, 0.2199, 0.8163], ["Si", 0.6892, 0.8228, 0.9372], ["O", 0.2181, 0.3221, 0.7143], ["O", 0.1172, 0.7861, 0.4913], ["O", 0.9968, 0.403, 0.7675], ["O", 0.6447, 0.9012, 0.633], ["O", 0.7617, 0.5022, 0.6661], ["O", 0.5981, 0.5674, 0.5433], ["O", 0.7526, 0.7634, 0.492], ["O", 0.8612, 0.1374, 0.8774], ["O", 0.043, 0.4463, 0.9398], ["Si", 0.1183, 0.9855, 0.8218], ["O", 0.5383, 0.7464, 0.7581], ["O", 0.8888, 0.2217, 0.5815], ["O", 0.1218, 0.9448, 0.585], ["O", 0.062, 0.0575, 0.8576], ["O", 0.3851, 0.8401, 0.7121], ["O", 0.2209, 0.3062, 0.9316], ["O", 0.6435, 0.3663, 0.572], ["Si", 0.565, 0.7832, 0.8596], ["O", 0.5488, 0.4451, 0.8412], ["O", 0.3052, 0.1241, 0.5892], ["O", 0.633, 0.0798, 0.6792], ["O", 0.4006, 0.8427, 0.985], ["Si", 0.9562, 0.5485, 0.9287], ["O", 0.1038, 0.1259, 0.4472], ["O", 0.1397, 0.8605, 0.8423], ["O", 0.0073, 0.1592, 0.5185], ["O", 0.1422, 0.4828, 0.668], ["O", 0.2919, 0.8322, 0.5375], ["O", 0.1804, 0.8973, 0.7279], ["Si", 0.1992, 0.1823, 0.611], ["O", 0.1278, 0.6005, 0.4546], ["Si", 0.7262, 0.4402, 0.915], ["Si", 0.7155, 0.3734, 0.6713], ["O", 0.9595, 0.5926, 0.884], ["O", 0.7884, 0.4638, 0.517], ["Si", 0.1896, 0.5786, 0.6984], ["Si", 0.8306, 0.1809, 0.6214], ["O", 0.399, 0.4504, 0.5323], ["O", 0.2874, 0.5147, 0.9322], ["O", 0.8001, 0.2869, 0.6498], ["O", 0.4057, 0.3513, 0.7525], ["O", 0.5039, 0.1183, 0.5449], ["O", 0.6736, 0.6031, 0.8022], ["Si", 0.3683, 0.0322, 0.8052], ["Si", 0.9195, 0.7738, 0.6414], ["O", 0.487, 0.2816, 0.4928], ["O", 0.2333, 0.0451, 0.8076], ["O", 0.0446, 0.8214, 0.6459], ["O", 0.3891, 0.3105, 0.8266], ["Si", 0.5777, 0.0569, 0.9377], ["O", 0.2179, 0.7054, 0.6871], ["O", 0.0554, 0.582, 0.8095], ["O", 0.3499, 0.5272, 0.8589], ["Si", 0.9985, 0.2475, 0.5542], ["O", 0.563, 0.6487, 0.8665], ["Si", 0.5249, 0.1503, 0.4989], ["Si", 0.9512, 0.7986, 0.9418], ["Si", 0.0611, 0.0685, 0.4891], ["O", 0.9349, 0.4183, 0.8398], ["O", 0.2479, 0.8952, 0.6521], ["O", 0.7978, 0.3171, 0.7865], ["Si", 0.2726, 0.7123, 0.5599], ["O", 0.4483, 0.06, 0.475], ["Si", 0.6971, 0.2751, 0.7575], ["Si", 0.2571, 0.8362, 0.6938], ["O", 0.6112, 0.5947, 0.4544], ["O", 0.5931, 0.3618, 0.6507], ["O", 0.5562, 0.1447, 0.9725], ["O", 0.6597, 0.8113, 0.5625], ["O", 0.631, 0.8369, 0.8961], ["O", 0.2345, 0.2948, 0.6372], ["Si", 0.7097, 0.8086, 0.6068], ["O", 0.1524, 0.6864, 0.0034], ["O", 0.0365, 0.2356, 0.9655], ["O", 0.4982, 0.0572, 0.6181], ["Si", 0.7885, 0.5844, 0.6294], ["O", 0.0942, 0.584, 0.7336], ["Si", 0.9845, 0.17, 0.8601], ["Si", 0.3363, 0.3785, 0.9353], ["O", 0.702, 0.1411, 0.749], ["Si", 0.157, 0.3445, 0.6721], ["Si", 0.4525, 0.2703, 0.7862], ["O", 0.4377, 0.8287, 0.8668], ["Si", 0.4711, 0.8647, 0.7472], ["O", 0.9854, 0.3766, 0.5385], ["O", 0.0416, 0.982, 0.7837], ["O", 0.4621, 0.9982, 0.9225], ["O", 0.6569, 0.1461, 0.4843], ["O", 0.1409, 0.4867, 0.8717], ["O", 0.8224, 0.8101, 0.9262], ["Si", 0.5459, 0.3695, 0.6065], ["O", 0.46, 0.2684, 0.6], ["O", 0.8447, 0.8362, 0.6073], ["Si", 0.1676, 0.8261, 0.8869], ["O", 0.2135, 0.6947, 0.891], ["O", 0.9653, 0.9837, 0.4718], ["O", 0.04, 0.2705, 0.6768], ["O", 0.7181, 0.1085, 0.6106], ["O", 0.1988, 0.6246, 0.5323], ["Si", 0.466, 0.5419, 0.5585], ["Si", 0.7757, 0.1711, 0.9125], ["O", 0.7799, 0.9575, 0.7225], ["Si", 0.0215, 0.5199, 0.8496], ["O", 0.758, 0.3084, 0.9117], ["O", 0.2096, 0.7364, 0.6005], ["O", 0.5866, 0.2908, 0.7851], ["O", 0.3069, 0.5268, 0.7172], ["O", 0.404, 0.9126, 0.7858], ["Si", 0.0897, 0.5047, 0.7712], ["Si", 0.6236, 0.0365, 0.6343], ["O", 0.5317, 0.8365, 0.4996], ["O", 0.9733, 0.6646, 0.9534], ["O", 0.4034, 0.0386, 0.8515], ["O", 0.2123, 0.4442, 0.7792], ["O", 0.7658, 0.7585, 0.7563], ["Si", 0.4408, 0.1399, 0.586], ["O", 0.0314, 0.0598, 0.7111], ["O", 0.3934, 0.4551, 0.4556], ["Si", 0.0836, 0.3131, 0.9305], ["O", 0.2652, 0.914, 0.9026], ["Si", 0.1031, 0.6484, 0.4993], ["Si", 0.2216, 0.877, 0.5006], ["O", 0.2648, 0.3039, 0.4893], ["O", 0.4222, 0.3573, 0.8998], ["O", 0.9417, 0.4268, 0.4638]]}, "structure_after_r2scan": {"lattice_angstrom": [[11.782, 0.0, 0.0], [0.0, 11.782, 0.0], [0.0, 0.0, 34.233]], "sites_fractional": [["Ga", 0.9992, 0.0029, 0.4163], ["In", 0.2387, 0.2186, 0.4316], ["Ga", 0.0138, 0.4892, 0.4236], ["In", 0.2204, 0.7219, 0.4231], ["Ga", 0.4567, 0.89, 0.4574], ["In", 0.7073, 0.211, 0.4332], ["Ga", 0.5031, 0.4983, 0.4242], ["In", 0.7165, 0.6984, 0.4309], ["As", 0.1205, 0.3568, 0.3852], ["As", 0.3955, 0.1168, 0.39], ["As", 0.1121, 0.8675, 0.3803], ["As", 0.3793, 0.6212, 0.3839], ["As", 0.6118, 0.359, 0.3856], ["As", 0.8666, 0.1286, 0.3856], ["As", 0.5926, 0.857, 0.3963], ["As", 0.8863, 0.6228, 0.3883], ["Ga", 0.9944, 0.248, 0.3431], ["In", 0.2584, 0.0071, 0.345], ["Ga", 0.9922, 0.7442, 0.3419], ["In", 0.2454, 0.4918, 0.3435], ["Ga", 0.487, 0.2408, 0.3437], ["In", 0.7313, 0.9868, 0.3477], ["Ga", 0.4947, 0.7492, 0.3445], ["In", 0.7494, 0.4937, 0.346], ["As", 0.1151, 0.125, 0.3011], ["As", 0.385, 0.375, 0.3011], ["As", 0.1151, 0.625, 0.3011], ["As", 0.385, 0.875, 0.3011], ["As", 0.6151, 0.125, 0.3011], ["As", 0.885, 0.375, 0.3011], ["As", 0.6151, 0.625, 0.3011], ["As", 0.885, 0.875, 0.3011], ["Ga", 0.0, 0.0, 0.2581], ["In", 0.25, 0.25, 0.2581], ["Ga", 0.0, 0.5, 0.2581], ["In", 0.25, 0.75, 0.2581], ["Ga", 0.5, 0.0, 0.2581], ["In", 0.75, 0.25, 0.2581], ["Ga", 0.5, 0.5, 0.2581], ["In", 0.75, 0.75, 0.2581], ["As", 0.1151, 0.375, 0.2151], ["As", 0.385, 0.125, 0.2151], ["As", 0.1151, 0.875, 0.2151], ["As", 0.385, 0.625, 0.2151], ["As", 0.6151, 0.375, 0.2151], ["As", 0.885, 0.125, 0.2151], ["As", 0.6151, 0.875, 0.2151], ["As", 0.885, 0.625, 0.2151], ["Ga", 0.0, 0.25, 0.1721], ["In", 0.25, 0.0, 0.1721], ["Ga", 0.0, 0.75, 0.1721], ["In", 0.25, 0.5, 0.1721], ["Ga", 0.5, 0.25, 0.1721], ["In", 0.75, 0.0, 0.1721], ["Ga", 0.5, 0.75, 0.1721], ["In", 0.75, 0.5, 0.1721], ["As", 0.1151, 0.125, 0.1291], ["As", 0.385, 0.375, 0.1291], ["As", 0.1151, 0.625, 0.1291], ["As", 0.385, 0.875, 0.1291], ["As", 0.6151, 0.125, 0.1291], ["As", 0.885, 0.375, 0.1291], ["As", 0.6151, 0.625, 0.1291], ["As", 0.885, 0.875, 0.1291], ["Ga", 0.0044, 0.9997, 0.0899], ["In", 0.2524, 0.2478, 0.0857], ["Ga", 0.996, 0.5, 0.086], ["In", 0.2643, 0.7377, 0.0868], ["Ga", 0.5067, 0.9993, 0.0861], ["In", 0.7466, 0.2536, 0.085], ["Ga", 0.5068, 0.4901, 0.0857], ["In", 0.7532, 0.7467, 0.0861], ["As", 0.1313, 0.3948, 0.0425], ["As", 0.3837, 0.1172, 0.0423], ["As", 0.1272, 0.8799, 0.0504], ["As", 0.4094, 0.6214, 0.0411], ["As", 0.6154, 0.3733, 0.0373], ["As", 0.8926, 0.1201, 0.0459], ["As", 0.6459, 0.8964, 0.044], ["As", 0.874, 0.6132, 0.04], ["Ga", 0.0195, 0.2482, 0.0141], ["In", 0.2951, 0.9408, 0.006], ["Ga", 0.0264, 0.7364, 0.015], ["In", 0.2464, 0.5444, 0.9961], ["Ga", 0.4911, 0.2423, 0.998], ["In", 0.8114, 0.9887, 0.9912], ["Ga", 0.5236, 0.7732, 0.0062], ["In", 0.7024, 0.5332, 0.9883], ["O", 0.047, 0.8114, 0.9082], ["Si", 0.3796, 0.3488, 0.4885], ["O", 0.6422, 0.7115, 0.9681], ["Si", 0.6437, 0.7707, 0.5145], ["O", 0.7754, 0.485, 0.5851], ["O", 0.6827, 0.3098, 0.7131], ["Si", 0.9234, 0.3121, 0.7948], ["O", 0.9477, 0.8448, 0.9796], ["O", 0.9814, 0.5649, 0.5107], ["O", 0.9554, 0.8186, 0.7331], ["Si", 0.698, 0.4487, 0.5488], ["Si", 0.9213, 0.4387, 0.5048], ["O", 0.8274, 0.476, 0.9371], ["O", 0.6237, 0.7852, 0.818], ["O", 0.724, 0.4777, 0.8699], ["O", 0.5621, 0.9279, 0.7374], ["O", 0.8357, 0.7347, 0.6798], ["Si", 0.2899, 0.3739, 0.7374], ["O", 0.3991, 0.633, 0.5609], ["O", 0.4201, 0.1051, 0.7784], ["Si", 0.4198, 0.3811, 0.8524], ["Si", 0.6444, 0.7021, 0.7799], ["O", 0.1328, 0.0667, 0.6363], ["Si", 0.6257, 0.5225, 0.8408], ["Si", 0.0306, 0.0975, 0.6658], ["O", 0.6467, 0.0866, 0.8982], ["O", 0.4802, 0.4572, 0.5971], ["Si", 0.3863, 0.9199, 0.8836], ["O", 0.1092, 0.2047, 0.5738], ["O", 0.0308, 0.2372, 0.8873], ["Si", 0.1461, 0.8192, 0.6137], ["O", 0.9034, 0.5983, 0.6297], ["O", 0.6545, 0.9303, 0.9533], ["O", 0.3009, 0.8407, 0.462], ["Si", 0.8263, 0.8011, 0.7203], ["Si", 0.241, 0.5349, 0.8822], ["O", 0.6821, 0.6525, 0.6219], ["O", 0.9101, 0.071, 0.6451], ["O", 0.8255, 0.0964, 0.9451], ["O", 0.6198, 0.4521, 0.9415], ["Si", 0.0524, 0.9144, 0.734], ["O", 0.1673, 0.9817, 0.5038], ["Si", 0.6613, 0.0019, 0.7177], ["O", 0.3855, 0.3385, 0.9742], ["O", 0.9827, 0.1984, 0.8114], ["Si", 0.6856, 0.8033, 0.9351], ["O", 0.2242, 0.2853, 0.7096], ["O", 0.1103, 0.764, 0.4905], ["O", 0.9941, 0.3776, 0.7613], ["O", 0.6378, 0.873, 0.6297], ["O", 0.7409, 0.4683, 0.6622], ["O", 0.5958, 0.5402, 0.5386], ["O", 0.7493, 0.7439, 0.4888], ["O", 0.8494, 0.1233, 0.8683], ["O", 0.0389, 0.4236, 0.9349], ["Si", 0.1128, 0.961, 0.8182], ["O", 0.5273, 0.7153, 0.7551], ["O", 0.886, 0.1939, 0.5796], ["O", 0.11, 0.8948, 0.5791], ["O", 0.0526, 0.0329, 0.853], ["O", 0.382, 0.8175, 0.7072], ["O", 0.2165, 0.2833, 0.9261], ["O", 0.6355, 0.333, 0.5639], ["Si", 0.5579, 0.754, 0.8581], ["O", 0.5422, 0.4166, 0.8363], ["O", 0.2988, 0.0885, 0.5829], ["O", 0.6169, 0.0497, 0.6764], ["O", 0.4037, 0.8333, 0.9813], ["Si", 0.9507, 0.5246, 0.9243], ["O", 0.1018, 0.1068, 0.4448], ["O", 0.1382, 0.8366, 0.838], ["O", 0.9937, 0.1322, 0.5146], ["O", 0.1468, 0.4474, 0.6639], ["O", 0.2908, 0.8052, 0.5359], ["O", 0.1721, 0.8543, 0.7239], ["Si", 0.1952, 0.15, 0.6052], ["O", 0.1226, 0.5837, 0.4517], ["Si", 0.7199, 0.4159, 0.9124], ["Si", 0.7032, 0.3368, 0.6672], ["O", 0.9537, 0.5658, 0.879], ["O", 0.784, 0.4385, 0.5123], ["Si", 0.1951, 0.5442, 0.6941], ["Si", 0.8272, 0.1506, 0.6193], ["O", 0.3969, 0.4329, 0.5256], ["O", 0.2822, 0.4918, 0.9274], ["O", 0.7981, 0.2566, 0.6478], ["O", 0.4066, 0.3182, 0.7502], ["O", 0.4986, 0.0802, 0.5392], ["O", 0.6654, 0.5753, 0.799], ["Si", 0.3611, 0.003, 0.802], ["Si", 0.9131, 0.7328, 0.64], ["O", 0.4822, 0.2551, 0.4898], ["O", 0.2267, 0.0225, 0.8034], ["O", 0.0395, 0.7773, 0.6435], ["O", 0.387, 0.2772, 0.8242], ["Si", 0.5729, 0.0366, 0.9341], ["O", 0.2288, 0.6689, 0.6816], ["O", 0.0537, 0.5544, 0.8044], ["O", 0.3424, 0.4961, 0.8535], ["Si", 0.9923, 0.2196, 0.5508], ["O", 0.5536, 0.6191, 0.8633], ["Si", 0.5191, 0.1231, 0.4944], ["Si", 0.9479, 0.7759, 0.9381], ["Si", 0.0559, 0.0445, 0.4861], ["O", 0.9273, 0.3951, 0.8333], ["O", 0.2377, 0.8626, 0.6481], ["O", 0.7994, 0.2853, 0.7788], ["Si", 0.2719, 0.6835, 0.5576], ["O", 0.4407, 0.0376, 0.4689], ["Si", 0.6932, 0.2397, 0.7535], ["Si", 0.2538, 0.8026, 0.6896], ["O", 0.6072, 0.5786, 0.4494], ["O", 0.5876, 0.3148, 0.6428], ["O", 0.5542, 0.1301, 0.9673], ["O", 0.6603, 0.7869, 0.5598], ["O", 0.6276, 0.8059, 0.8938], ["O", 0.2337, 0.259, 0.6322], ["Si", 0.7046, 0.7789, 0.6048], ["O", 0.1503, 0.6828, 0.9895], ["O", 0.0366, 0.2164, 0.9639], ["O", 0.4938, 0.0317, 0.6132], ["Si", 0.7753, 0.55, 0.6262], ["O", 0.0989, 0.5546, 0.7286], ["Si", 0.9789, 0.1482, 0.8555], ["Si", 0.331, 0.3564, 0.932], ["O", 0.7027, 0.1058, 0.7447], ["Si", 0.1602, 0.3091, 0.6682], ["Si", 0.4517, 0.237, 0.7844], ["O", 0.4319, 0.8012, 0.8655], ["Si", 0.4633, 0.8352, 0.7442], ["O", 0.9785, 0.3478, 0.5341], ["O", 0.0391, 0.9536, 0.7793], ["O", 0.4569, 0.9781, 0.9189], ["O", 0.6499, 0.1186, 0.4785], ["O", 0.1352, 0.4591, 0.8665], ["O", 0.8186, 0.7944, 0.9235], ["Si", 0.54, 0.3339, 0.5992], ["O", 0.4488, 0.2399, 0.5891], ["O", 0.8397, 0.8023, 0.6071], ["Si", 0.1633, 0.7994, 0.8827], ["O", 0.2089, 0.6678, 0.8844], ["O", 0.9647, 0.9592, 0.4662], ["O", 0.0428, 0.2355, 0.6724], ["O", 0.7136, 0.0796, 0.6083], ["O", 0.1995, 0.5991, 0.5282], ["Si", 0.4647, 0.516, 0.5546], ["Si", 0.77, 0.1468, 0.9062], ["O", 0.7702, 0.9227, 0.7118], ["Si", 0.0162, 0.4936, 0.8448], ["O", 0.748, 0.2833, 0.9091], ["O", 0.2083, 0.6983, 0.5983], ["O", 0.5867, 0.2531, 0.7828], ["O", 0.3104, 0.4895, 0.713], ["O", 0.3925, 0.883, 0.7818], ["Si", 0.0892, 0.4765, 0.7667], ["Si", 0.6166, 0.0084, 0.6314], ["O", 0.528, 0.8107, 0.4968], ["O", 0.9628, 0.6411, 0.9486], ["O", 0.397, 0.008, 0.8479], ["O", 0.2093, 0.4108, 0.7744], ["O", 0.7536, 0.7347, 0.7539], ["Si", 0.4342, 0.1072, 0.5799], ["O", 0.0351, 0.0235, 0.7057], ["O", 0.3913, 0.4211, 0.4486], ["Si", 0.0792, 0.2897, 0.9272], ["O", 0.2592, 0.8875, 0.8996], ["Si", 0.099, 0.6255, 0.4975], ["Si", 0.2135, 0.8544, 0.5016], ["O", 0.2597, 0.2837, 0.4864], ["O", 0.4188, 0.3329, 0.8969], ["O", 0.9361, 0.4061, 0.4594]]}, "definitions": "The barrier for holes is the channel's valence edge less the insulator's, and that for electrons is the insulator's conduction edge less the channel's. By our own rule, the glass's valence edge passes over one filled level for every 20 anions, which in oxides usually puts it 0.2 to 0.7 eV under the highest, and with nitrogen can put it further. Its conduction edge passes over up to as many empty levels that are spread over fewer than ten atoms.", "run_times": ["r²SCAN and HSE06 on the channel's crystal in our DFT code (8 atoms): 279 s on 16 vCPUs (AMD EPYC).", "melt, quench and vibrations of the glass with PET-MAD, 6 runs (117 atoms): 2,438 to 2,602 s each on 4 vCPUs (AMD EPYC).", "r²SCAN relaxation of the glass in our DFT code, 6 runs (117 atoms): 114 to 294 s each on 16 vCPUs (AMD EPYC, Intel Xeon).", "levels of the glass in our DFT code, once with HSE06 and twice with dielectric-dependent PBE0, 6 runs (117 atoms): 205 to 374 s each on 16 vCPUs (AMD EPYC, Intel Xeon).", "melt and quench of the insulator on the channel with PET-MAD, 10 runs (259 atoms): 742 to 1,656 s each on 16 vCPUs (AMD EPYC, Intel Xeon).", "r²SCAN relaxation of the stack in our DFT code, 10 runs (259 atoms): 201 to 949 s each on 16 vCPUs (AMD EPYC)."]}